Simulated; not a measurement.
{"formula": "Tb5Si3B", "space_group": "P6_3/mcm", "property": "surface energy and work function", "of": {"face": "(1 0 -1 0)", "termination": "Si, with Tb at 0.49 Å beneath it as cut"}, "method": {"name": "r²SCAN on a slab", "program": "our DFT code", "known_error": "In our r²SCAN tests, work functions were 0.2 eV too low on average and up to 0.7 (37 faces of 16 crystals), and five elements' mean surface energies within 21% of measurement; compounds' are untested."}, "notes": ["The surface stress is rough: in our test on one face of a metal, it went from 0.8 to 1.9 N/m with the mesh and the thickness.", "The cut breaks 21.9 Tb–Si (3.07 to 3.10 Å) and 14.6 Tb–Tb (3.70 Å) bonds per nm², for the two new faces together.", "The slab is bare and stoichiometric. A learned potential (PET-OMat) chose its cut and starting positions, from which r²SCAN relaxed it, with its middle held. A reconstruction may have been missed, and no other thickness was tried.", "The remaining notes are on the crystal's structure and ground state.", "Tb is calculated as trivalent, with its 4f electrons held in the core, so their moment and levels are left out. Its PAW file is pslibrary's, regenerated with an added f projector that was set by agreement with VASP."], "values": {"surface_energy_J_per_m2": 1.27, "work_function_eV": 4.5, "tensile_surface_stress_averaged_over_directions_N_per_m": 1.0, "outer_atoms_move_out_from_slab_middle_A": {"Si": -0.15}}, "structure": {"cell": {"a": 8.579, "c": 6.397}, "sites": [["Tb", "4d", "1/3", "2/3", 0], ["Tb", "6g", 0.2393, 0, 0.25], ["Si", "6g", 0.6005, 0, 0.25], ["B", "2b", 0, 0, 0]], "relaxed_in": "r²SCAN", "starting_structure": "a calculated one from the Materials Project", "slab": {"atoms": 36, "thickness_A": 14.9, "surface_cell": {"a": 6.4, "b": 8.58, "gamma": 90.0}}}, "ground_state": {"method": "r²SCAN", "program": "our DFT code", "energy_above_hull_meV_per_atom": 166, "magnetic_order_without_4f_moments": "none"}, "run_times": {"this_property": ["The learned potential PET-OMat, first guess at the structure, which DFT may not use (18 atoms): 7 s on 4 vCPUs (Intel Xeon).", "The learned potential PET-OMat, screening and relaxations of candidate slabs, 3 runs (at most 112 atoms): from 1.7 min (1 face) to 8.0 min (12 faces) on 16 vCPUs (AMD EPYC), summing to 12 min.", "Our DFT code, r²SCAN relaxation in a fixed cell, 4 runs (cell with vacuum): from 43 s (36 atoms, 30 k-points, 4 steps) to 2.2 min (90 atoms, 12 k-points, 6 steps) on 16 vCPUs, summing to 6.3 min.", "Our DFT code, r²SCAN single point, 8 runs: from 12 s (18 atoms, 539 k-points) to 4.5 min (90 atoms, 24 k-points, cell with vacuum) on 16 vCPUs, summing to 15 min.", "Together these used 8.7 vCPU-hours.", "These runs were for 4 cuts of its faces together."]}}